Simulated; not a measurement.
{"formula": "Ag3GeI2F6", "space_group": "C2/m", "property": "electric field gradients and quadrupole couplings", "method": {"name": "r²SCAN", "program": "dft", "known_error": "In our tests on 74 crystals, 83 quadrupole couplings of various elements lay typically 10% from the measured ones, and within 25% four times in five, though small ones can be far off."}, "notes": ["The gradients are for atoms at rest. Vzz is the tensor's principal value of largest size. A coupling is the size of eQVzz/h, for the isotope's tabulated quadrupole moment Q (Stone, IAEA, INDC(NDS)-0833, 2021). A site's number counts its element's sites in the structure's order.", "Spin–orbit coupling is left out, which can move the gradients at and beside I. In our tests it moved some heavy elements' by next to nothing, and Bi's in Bi₂Se₃ by over half."], "caution": "The crystal's structure or ground state is in some doubt; see the notes after the results.", "values": {"sites": {"Ag1": {"Vzz_1e21_V_per_m2": -7.88, "asymmetry": 0.17}, "Ag2": {"Vzz_1e21_V_per_m2": 7.66, "asymmetry": 0.1}, "Ge": {"Vzz_1e21_V_per_m2": 1.04, "asymmetry": 0.12, "isotope": "73Ge", "quadrupole_coupling_size_MHz": 4.92, "highest_NQR_line_MHz": 0.818}, "I": {"Vzz_1e21_V_per_m2": -30.5, "asymmetry": 0.16, "Vzz_axis": "at 40° to its shortest bond (to Ag)", "isotope": "127I", "quadrupole_coupling_size_MHz": 507, "highest_NQR_line_MHz": 151}, "F1": {"Vzz_1e21_V_per_m2": 12.1, "asymmetry": 0.06}, "F2": {"Vzz_1e21_V_per_m2": 13.3, "asymmetry": 0.34}}}, "structure": {"cell": {"a": 12.803, "b": 6.386, "c": 5.527, "beta": 89.44}, "sites": [["Ag", "2a", 0, 0, 0], ["Ag", "4f", 0.25, 0.25, 0.5], ["Ge", "2d", 0, 0.5, 0.5], ["I", "4i", 0.2048, 0, 0.1117], ["F", "4i", 0.3848, 0, 0.6921], ["F", "8j", 0.0606, 0.2977, 0.6812]], "relaxed_in": "r²SCAN", "starting_structure": "a calculated one from the Alexandria database"}, "ground_state": {"method": "r²SCAN", "program": "dft", "energy_above_hull_meV_per_atom": 27, "magnetic_order": "none"}, "notes_on_the_results": {"notes": ["By Löwdin's projections, I's p orbital along the axis of Vzz holds 1.83 electrons, and the two across it 1.67 each on average. These counts move charge from anions to cations, so they compare only between sites with like neighbours, and to about 0.03 electron. In our tests an imbalance of under 0.2 electron followed the gradient poorly.", "At Ag1, Ag2, Ge, F1 and F2, a coarser mesh of k-points may change the gradient by up to a quarter, or by 0.04 × 10²¹ V/m² where it is small.", "The remaining notes are on the crystal's structure and ground state.", "The ground state's Fermi level lies about 0.6 eV below a gap of about 2.3 eV, with 1 hole between them for every 12 atoms.", "By the formula's charges, there are holes on its Ag or its anions, which r²SCAN may spread too far. So the real crystal may have moments or a gap, as most other salts with such holes do in our calculations."]}, "run_times": {"this_property": ["r²SCAN single point with electric field gradients, 2 runs (12 atoms): 22 s (384 k-points) and 33 s (864 k-points) on 16 vCPUs (Intel Xeon).", "r²SCAN single point (12 atoms, 384 k-points): 11 s on 16 vCPUs (AMD EPYC).", "Together these used 18 vCPU-minutes."]}}